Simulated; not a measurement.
{"material": "amorphous SiO₂/largely crystalline HfO₂ with an oxide layer of 75% B and 25% Sn", "family": "dipole layers between amorphous silica and largely crystalline hafnia", "design": {"dopant": "Sn", "codopant": "B", "share": 75}, "added_cations_1e14_per_cm2": {"B": 5.44, "Sn": 1.81}, "method": "Learned potentials made this structure. NEP89 quenched the two films, and PET-MAD relaxed them, and then, with every mass set to 25 u, melted the middle of the stack at 5000 K, held it at 3200 K for 4.5 ps, cooled it to 1400 K in 9 ps and then to 100 K, and relaxed it. r²SCAN at 500 eV (PAW, Γ point, dipole correction) then relaxed it for up to 12 steps, towards 0.12 eV/Å. Atoms tagged 0 stayed where the potentials put them, and those tagged 2 moved as one body. The undoped stacks' and crystalline oxides' values were calculated beforehand in the DFT code, with the same PAW files. A threshold shift is the vacuum step of a blank, which is the same stack with a layer of HfO₂, less this stack's.", "check_against_measurements": "This method missed its check: for six elements, differences between mean shifts were 0.32 V off, where 0.25 was allowed and predicting no change gives 0.44. That supports a large change's direction, and not its size. The other quantities are unchecked. No measured shift was compared for B. No measured shift was compared for Sn.", "limits": "There is no silicon channel, gate metal or fixed charge, and the layer was put at the interface by hand. The potentials have no explicit long-range electrostatics. PET-MAD's energies favour large dipoles more than r²SCAN's do, so it probably exaggerates differences between layers. The slab's free faces can set its gap. The melt's height is fixed by an assumed volume for each oxide, which the added thickness mostly repeats.", "note": "This is one small glass. Its step scatters from glass to glass by 0.6 to 1.2 V, depending on the layer, so only the mean of many is a prediction. A state's shares are as the DFT code divides it among the atoms, and another division would give other shares.", "zero_of_the_shifts": "The blank only adds HfO₂ to HfO₂, which should shift nothing, yet its vacuum step lies 0.26 ± 0.05 V from that of the stack with no layer, for an unknown cause. So the zero of these shifts is unsure by about that much, and those from the blank were mostly more negative than the measured ones. This layer's mean shift is negative from the blank and positive from the stack with no layer, so the calculation doesn't show which way it moves a threshold.", "threshold_shift_of_all_cells_V": {"mean": -0.013, "standard_error": 0.08, "cells": 111, "mean_from_the_stack_with_no_layer": 0.24}, "r2SCAN": {"vacuum_step_hafnia_less_silica_eV": -2.069, "slab_gap_eV": 2.78, "highest_filled_state_shares": {"O": 0.96, "Si": 0.01, "Hf": 0.02, "Sn": 0.0, "B": 0.01}, "lowest_empty_state_shares": {"O": 0.53, "Si": 0.0, "Hf": 0.07, "Sn": 0.39, "B": 0.02}, "threshold_shift_V": 0.545, "largest_force_left_eV_per_angstrom": 0.099, "dopants": {"B": {"effective_coordination_number": 2.98, "oxygen_bond_angstrom": 1.372, "share_of_its_oxygens_on_Si": 0.31, "share_of_its_oxygens_on_Hf": 0.5}, "Sn": {"effective_coordination_number": 4.64, "oxygen_bond_angstrom": 2.013, "share_of_its_oxygens_on_Si": 0.0, "share_of_its_oxygens_on_Hf": 0.88}}, "Si_O_Si_bridges": 42, "oxygens_on_one_Si": 12, "O_O_bonds": 0}, "structure_from_the_learned_potentials": {"cell_angstrom": [10.5, 10.5, 29.0], "elements": "O Si Si O O O Si O O O O Si O Si Si O Si Si O O O Si Si O O O O O O O O O Si O O O Si Si O O O Si O O O O Si O Si O Si O O O O Si O O Si Si O O Si Si O O Si O Si O O O Hf O O Hf O O Hf O O O Hf Hf Hf O O Hf O O Hf O O Hf O O O Hf O O O O O O Hf Hf O O O O O O O O O O O Hf Hf O O O O O O Hf Hf O O Hf O O Hf Hf Hf O O O O Hf O Hf Hf Hf Sn O O O B B O O O B O O B O B O O B Sn O O", "tags": "110111100111101011111011101101111001010000000011000001100111110010010000122122112221122122111222111111122111211212221221112122122211222221111221111111111111111111111", "positions_angstrom": [[1.688, 2.779, 9.779], [2.322, 8.569, 9.325], [0.545, 3.571, 8.912], [0.766, 2.398, 12.192], [10.265, 4.429, 10.073], [8.498, 2.564, 11.738], [4.981, 1.989, 11.575], [4.433, 6.752, 5.325], [5.133, 9.379, 5.821], [9.653, 8.87, 10.527], [4.847, 5.456, 9.553], [9.485, 5.626, 10.844], [9.505, 0.704, 13.154], [8.955, 9.348, 6.961], [6.456, 9.945, 11.508], [5.259, 4.156, 5.381], [0.305, 8.239, 11.475], [0.055, 4.887, 14.828], [0.41, 8.743, 12.989], [4.826, 1.508, 10.023], [8.315, 5.071, 11.856], [8.358, 6.497, 8.215], [3.73, 6.692, 14.105], [5.756, 0.724, 12.278], [3.423, 2.303, 11.959], [4.256, 7.725, 7.762], [8.78, 6.549, 9.735], [0.039, 6.632, 11.538], [6.817, 6.023, 8.139], [4.824, 7.588, 13.264], [0.824, 4.853, 13.434], [4.17, 5.202, 14.54], [4.712, 0.007, 9.386], [9.848, 2.943, 7.937], [9.446, 10.3, 8.175], [2.495, 6.509, 13.07], [4.066, 5.213, 5.759], [2.043, 2.998, 11.384], [5.896, 3.523, 7.791], [5.955, 1.586, 5.866], [10.474, 4.151, 5.648], [6.244, 3.152, 6.245], [1.408, 8.662, 7.998], [2.59, 8.597, 5.758], [10.284, 9.016, 6.036], [8.441, 7.936, 7.535], [7.456, 3.729, 11.412], [10.05, 0.96, 10.46], [6.064, 0.06, 6.479], [7.864, 3.404, 6.059], [1.165, 8.214, 6.465], [2.559, 4.74, 5.311], [1.379, 4.453, 7.814], [7.686, 10.414, 10.517], [6.779, 8.834, 12.654], [1.242, 4.994, 6.263], [0.971, 6.608, 6.294], [2.708, 6.96, 9.451], [9.835, 1.678, 11.915], [9.178, 10.251, 9.839], [5.388, 9.426, 10.401], [7.19, 4.035, 9.845], [9.262, 3.897, 6.723], [3.867, 6.323, 8.552], [3.245, 9.895, 9.171], [5.434, 0.229, 7.979], [4.122, 8.143, 6.164], [1.649, 8.751, 10.764], [6.134, 4.733, 8.852], [9.126, 5.378, 7.365], [7.634, 10.082, 6.322], [3.843, 5.244, 7.358], [2.266, 3.166, 19.816], [5.592, 7.732, 21.872], [5.591, 10.455, 21.679], [8.992, 2.766, 19.52], [9.092, 7.732, 21.871], [7.344, 5.246, 23.633], [7.554, 6.063, 15.693], [0.474, 9.942, 19.542], [9.094, 10.455, 21.679], [0.341, 2.805, 23.683], [9.092, 3.953, 23.26], [0.875, 3.708, 17.022], [5.669, 5.053, 19.079], [3.841, 5.246, 23.634], [9.09, 2.481, 21.871], [10.387, 9.962, 14.365], [3.841, 8.054, 23.686], [7.341, 2.804, 23.689], [8.672, 5.917, 18.954], [0.371, 2.399, 20.188], [7.53, 0.242, 16.69], [9.093, 9.202, 23.262], [0.342, 8.054, 23.685], [0.343, 10.497, 23.636], [4.366, 5.361, 17.324], [3.662, 7.216, 17.432], [9.425, 8.678, 15.54], [7.525, 4.287, 19.692], [5.644, 0.027, 18.867], [4.671, 0.892, 15.766], [0.134, 6.397, 19.79], [0.341, 5.247, 23.634], [2.092, 3.952, 23.26], [4.766, 3.957, 15.941], [3.778, 8.92, 20.17], [10.34, 3.355, 15.41], [7.342, 10.495, 23.636], [3.54, 1.337, 20.042], [9.178, 5.674, 14.706], [9.094, 5.206, 21.676], [7.258, 7.056, 20.007], [2.093, 10.455, 21.679], [5.592, 5.206, 21.678], [5.592, 2.481, 21.873], [7.35, 1.661, 20.088], [5.592, 3.953, 23.26], [7.341, 6.617, 22.16], [5.603, 3.029, 17.819], [9.699, 4.223, 18.235], [1.688, 4.817, 18.793], [2.092, 2.48, 21.871], [0.071, 8.716, 17.605], [3.842, 2.805, 23.686], [3.842, 1.366, 22.162], [5.644, 8.522, 19.76], [7.342, 8.054, 23.688], [2.091, 5.206, 21.677], [2.092, 9.202, 23.261], [4.237, 3.728, 19.855], [8.739, 9.816, 18.558], [0.341, 6.616, 22.159], [5.593, 9.202, 23.262], [0.34, 1.366, 22.161], [2.092, 7.732, 21.869], [3.842, 10.496, 23.637], [1.015, 5.437, 16.072], [1.343, 0.339, 15.28], [2.451, 10.138, 19.509], [4.638, 6.732, 19.495], [7.341, 1.366, 22.162], [3.841, 6.617, 22.16], [5.492, 1.986, 19.455], [2.746, 1.079, 16.377], [5.434, 8.316, 17.612], [2.28, 4.589, 11.65], [3.095, 9.99, 17.606], [1.865, 5.345, 12.715], [8.412, 0.398, 17.734], [6.71, 7.539, 14.678], [3.392, 7.485, 15.51], [2.035, 7.149, 18.55], [1.277, 6.16, 19.058], [5.954, 3.281, 11.91], [8.997, 7.005, 17.173], [9.663, 8.126, 16.741], [2.85, 3.039, 15.97], [10.104, 9.497, 18.626], [1.902, 2.099, 18.102], [9.048, 1.58, 17.93], [6.108, 7.979, 13.532], [5.672, 10.172, 16.9], [6.586, 4.406, 15.353], [7.011, 5.73, 17.683]]}, "structure_after_r2SCAN": {"cell_angstrom": [10.5, 10.5, 29.0], "elements": "O Si Si O O O Si O O O O Si O Si Si O Si Si O O O Si Si O O O O O O O O O Si O O O Si Si O O O Si O O O O Si O Si O Si O O O O Si O O Si Si O O Si Si O O Si O Si O O O Hf O O Hf O O Hf O O O Hf Hf Hf O O Hf O O Hf O O Hf O O O Hf O O O O O O Hf Hf O O O O O O O O O O O Hf Hf O O O O O O Hf Hf O O Hf O O Hf Hf Hf O O O O Hf O Hf Hf Hf Sn O O O B B O O O B O O B O B O O B Sn O O", "tags": "110111100111101011111011101101111001010000000011000001100111110010010000122122112221122122111222111111122111211212221221112122122211222221111221111111111111111111111", "positions_angstrom": [[1.699, 2.778, 9.767], [2.329, 8.573, 9.314], [0.545, 3.571, 8.912], [0.791, 2.453, 12.186], [10.285, 4.444, 10.083], [8.514, 2.598, 11.726], [5.002, 2.008, 11.561], [4.433, 6.752, 5.325], [5.133, 9.379, 5.821], [9.636, 8.939, 10.586], [4.847, 5.455, 9.555], [9.507, 5.656, 10.839], [9.554, 0.76, 13.125], [8.955, 9.348, 6.961], [6.505, 10.006, 11.461], [5.259, 4.156, 5.381], [0.316, 8.286, 11.482], [0.125, 5.259, 14.72], [0.492, 8.792, 12.998], [4.839, 1.523, 10.016], [8.329, 5.099, 11.847], [8.358, 6.497, 8.215], [3.903, 6.74, 13.972], [5.778, 0.748, 12.27], [3.438, 2.289, 11.952], [4.256, 7.725, 7.762], [8.8, 6.571, 9.728], [0.05, 6.682, 11.526], [6.817, 6.023, 8.139], [4.965, 7.628, 13.085], [0.878, 4.971, 13.347], [4.416, 5.278, 14.421], [4.718, 0.019, 9.382], [9.848, 2.943, 7.937], [9.446, 10.3, 8.175], [2.636, 6.526, 12.989], [4.066, 5.213, 5.759], [2.078, 3.008, 11.358], [5.896, 3.523, 7.791], [5.955, 1.586, 5.866], [10.474, 4.151, 5.648], [6.244, 3.152, 6.245], [1.408, 8.662, 7.998], [2.59, 8.597, 5.758], [10.284, 9.016, 6.036], [8.441, 7.936, 7.535], [7.47, 3.762, 11.404], [10.08, 1.011, 10.434], [6.064, 0.06, 6.479], [7.864, 3.404, 6.059], [1.165, 8.214, 6.465], [2.559, 4.74, 5.311], [1.379, 4.453, 7.814], [7.696, 10.512, 10.456], [6.912, 8.911, 12.586], [1.242, 4.994, 6.263], [0.971, 6.608, 6.294], [2.71, 6.964, 9.454], [9.864, 1.738, 11.879], [9.197, 10.297, 9.827], [5.418, 9.452, 10.394], [7.199, 4.044, 9.841], [9.262, 3.897, 6.723], [3.867, 6.323, 8.552], [3.256, 9.898, 9.172], [5.434, 0.229, 7.979], [4.122, 8.143, 6.164], [1.646, 8.786, 10.743], [6.134, 4.733, 8.852], [9.126, 5.378, 7.365], [7.634, 10.082, 6.322], [3.843, 5.244, 7.358], [2.346, 3.606, 19.755], [5.691, 8.21, 21.826], [5.69, 10.933, 21.632], [9.1, 3.131, 19.423], [9.19, 8.209, 21.824], [7.442, 5.724, 23.587], [7.692, 6.342, 15.671], [0.618, 10.372, 19.36], [9.193, 10.933, 21.633], [0.44, 3.283, 23.637], [9.191, 4.431, 23.214], [1.026, 4.256, 16.946], [5.796, 5.338, 18.976], [3.94, 5.724, 23.587], [9.189, 2.959, 21.824], [10.541, 10.11, 14.308], [3.94, 8.532, 23.639], [7.44, 3.282, 23.643], [8.806, 6.315, 18.958], [0.468, 2.769, 20.132], [7.437, 0.632, 16.671], [9.192, 9.68, 23.216], [0.441, 8.532, 23.639], [0.442, 10.974, 23.59], [4.537, 5.536, 17.199], [3.839, 7.38, 17.268], [9.434, 9.002, 15.5], [7.649, 4.693, 19.675], [5.757, 0.373, 18.872], [4.712, 1.639, 15.801], [0.293, 6.906, 19.732], [0.44, 5.724, 23.587], [2.191, 4.43, 23.214], [4.992, 4.046, 15.849], [3.912, 9.246, 20.148], [10.356, 3.809, 15.466], [7.44, 10.973, 23.59], [3.602, 1.728, 19.995], [9.269, 6.07, 14.56], [9.192, 5.684, 21.63], [7.405, 7.537, 19.972], [2.192, 10.932, 21.632], [5.691, 5.684, 21.631], [5.691, 2.959, 21.827], [7.455, 2.064, 20.061], [5.691, 4.43, 23.214], [7.44, 7.095, 22.114], [5.77, 3.333, 17.852], [9.834, 4.644, 18.254], [1.829, 5.31, 18.74], [2.191, 2.958, 21.825], [0.204, 9.055, 17.484], [3.941, 3.283, 23.64], [3.94, 1.844, 22.115], [5.763, 8.838, 19.611], [7.441, 8.532, 23.641], [2.19, 5.684, 21.631], [2.191, 9.68, 23.215], [4.324, 4.094, 19.823], [8.871, 10.185, 18.366], [0.44, 7.094, 22.113], [5.692, 9.68, 23.216], [0.439, 1.844, 22.114], [2.19, 8.21, 21.823], [3.941, 10.974, 23.591], [1.121, 5.918, 15.888], [1.467, 0.598, 15.22], [2.6, 10.476, 19.494], [4.812, 7.07, 19.279], [7.44, 1.844, 22.116], [3.94, 7.095, 22.113], [5.585, 2.312, 19.484], [2.702, 1.606, 16.305], [5.392, 8.756, 17.452], [2.364, 4.589, 11.607], [3.324, 10.638, 17.562], [1.965, 5.388, 12.641], [8.416, 0.776, 17.621], [6.733, 7.695, 14.641], [3.578, 7.593, 15.344], [2.219, 7.614, 18.436], [1.431, 6.661, 18.991], [5.968, 3.302, 11.908], [9.168, 7.289, 17.117], [9.761, 8.441, 16.679], [2.807, 3.536, 15.872], [10.24, 9.895, 18.456], [1.959, 2.618, 18.034], [9.032, 1.976, 17.833], [6.208, 8.07, 13.435], [5.537, 10.692, 16.893], [6.805, 4.615, 15.424], [7.139, 6.141, 17.675]]}, "run_times": ["melt and quench of 2 cells with the learned potential PET-MAD, 64 runs (165 atoms): 3,891 to 7,274 s each on 4 vCPUs (AMD EPYC).", "r²SCAN relaxation, 127 runs (165 atoms): 132 to 909 s each on 16 vCPUs (AMD EPYC, Intel Xeon).", "HSE06 single point, 4 runs (165 atoms): 714 to 772 s each on 16 vCPUs (Intel Xeon)."]}